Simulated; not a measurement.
{"formula": "BaBiInBr6", "space_group": "P-31c", "property": "orbital make-up of the electronic states", "method": {"name": "r²SCAN+rVV10, with Löwdin's projections of the states", "program": "our DFT code", "known_error": "In our tests on 61 crystals, our DFT code and VASP agreed within 0.05 eV on a centre and 1 point on a share nine times in ten, but another choice of orbitals often changes a share by 10 to 60% of itself, and typically moves a centre by 0.1 eV, or by 0.3 for an early metal's d and 0.7 for a metal's p."}, "notes": ["Our DFT code projects the states on free atoms' orbitals, made orthogonal by Löwdin's method, and our own script averages over energy, so counts and shares are approximate.", "A shell's centre is the mean energy of the middle 80% of its filled states, over all its element's atoms, and its marks are the means around their 10% and 90% points. Its count includes its share of the bonds, so a formally empty shell has one too.", "Energies are from the valence-band top, and states are counted down to −17 eV. A shell may have gaps between its marks, so its centre is a mean and needn't be a level. Weight in a distant band can pull a mark far out, and the centre too.", "The shares of the highest filled and the lowest empty state are means over any states that are degenerate with them. Those within 0.3 eV can differ, since a flatter band nearby can outweigh that state.", "The rest of the states lies in shells that aren't named, such as most elements' outer s, or in no orbital, as between the atoms. Most metals' empty p shells aren't projected on, so their neighbours' counts and shares take in part of that weight.", "The empty d shell of Ba is projected on for the shares, and not for the counts.", "The d shell of Ba is wide enough to take in part of the neighbours' states, so its weight in the filled states can be too high.", "These states are calculated without spin–orbit coupling, which would split Ba 5p, Bi 6p, Br 4p and In 5p.", "The remaining notes are on the crystal's structure and ground state.", "Without spin–orbit coupling, the gap in r²SCAN+rVV10 of a compound of Pb, Bi or Po can be far wider than the real one, as it is in PbTe and Bi₂Te₃.", "With spin–orbit coupling a gap in r²SCAN+rVV10 is usually too narrow, so it needn't be nearer the real one than the gap without."], "structure": {"cell": {"a": 7.896, "c": 13}, "sites": [["Ba", "2c", "1/3", "2/3", 0.25], ["Bi", "2d", "2/3", "1/3", 0.25], ["In", "2b", 0, 0, 0], ["Br", "12i", 0.0339, 0.3707, 0.6233]], "relaxed_in": "r²SCAN+rVV10", "starting_structure": "a calculated one from the Alexandria database"}, "values": {"filled_shells": {"Ba 5p": {"electrons_per_atom": 6.0, "centre_eV": -12.54, "lower_mark_eV": -13.0, "upper_mark_eV": -12.5}, "Bi 6s": {"electrons_per_atom": 2.0, "centre_eV": -10.35, "lower_mark_eV": -13.6, "upper_mark_eV": -4.0}, "Bi 6p": {"electrons_per_atom": 2.0, "centre_eV": null, "lower_mark_eV": null, "upper_mark_eV": -3.2}, "In 5s": {"electrons_per_atom": 1.9, "centre_eV": -2.39, "lower_mark_eV": -4.7, "upper_mark_eV": -0.3}, "In 5p": {"electrons_per_atom": 0.8, "centre_eV": null, "lower_mark_eV": null, "upper_mark_eV": -2.2}, "Br 4p": {"electrons_per_atom": 5.5, "centre_eV": -2.45, "lower_mark_eV": -4.0, "upper_mark_eV": -1.5}}, "shares_within_0.3_eV_of_the_valence_band_top_percent": {"Br 4p": 48, "In 5s": 41, "Bi 6s": 3, "Ba 5d": 2, "Bi 6p": 2, "the rest": 3}, "shares_within_0.3_eV_of_the_conduction_band_bottom_percent": {"Bi 6p": 50, "In 5p": 19, "Br 4p": 19, "Ba 5d": 1, "the rest": 11}, "shares_of_the_highest_filled_state_percent": {"Br 4p": 52, "In 5s": 38, "Bi 6s": 6, "Ba 5d": 1, "the rest": 3}, "shares_of_the_lowest_empty_state_percent": {"Bi 6p": 50, "In 5p": 25, "Br 4p": 15, "Ba 5d": 1, "the rest": 9}}, "ground_state": {"method": "r²SCAN+rVV10", "program": "our DFT code", "energy_above_hull_meV_per_atom": 106, "magnetic_order": "none"}, "notes_on_the_results": {"notes": ["Part of Bi 6p lies far down, among the s bands, which pull its lower mark down to −13.3 eV, and can pull its centre too, which comes out at −4.85 eV, so neither is given as a value.", "Part of In 5p lies far down, among the s bands, which pull its lower mark down to −14.9 eV, and can pull its centre too, which comes out at −5.08 eV, so neither is given as a value.", "The highest energy at which Ba 5p holds most of the states is −12.48 eV, and the next band begins 1.80 eV above that."]}, "run_times": {"this_property": ["Our DFT code, r²SCAN+rVV10 single point with density of states, 2 runs (18 atoms, 48 k-points, 320-point k-mesh for the density of states): 55 to 57 s each on 16 vCPUs (Intel Xeon).", "Of these, the runs added for the analysis of the shells (methods run: r²SCAN+rVV10) used 15 vCPU-minutes.", "Of these, the runs added for the analysis of the band edges (methods run: r²SCAN+rVV10) used 15 vCPU-minutes.", "A calculation may also rest on runs that weren't added for it."]}}